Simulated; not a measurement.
{"formula": "Y4IrSe3", "space_group": "Cmmm", "property": "orbital make-up of the electronic states", "method": {"name": "r²SCAN, with Löwdin's projections of the states", "program": "our DFT code", "known_error": "In our tests on 61 crystals, our DFT code and VASP agreed within 0.05 eV on a centre and 1 point on a share nine times in ten, but another choice of orbitals often changes a share by 10 to 60% of itself, and typically moves a centre by 0.1 eV, or by 0.3 for an early metal's d and 0.7 for a metal's p."}, "notes": ["Our DFT code projects the states on free atoms' orbitals, made orthogonal by Löwdin's method, and our own script averages over energy, so counts and shares are approximate.", "A shell's centre is the mean energy of the middle 80% of its filled states, over all its element's atoms, and its marks are the means around their 10% and 90% points. Its count includes its share of the bonds, so a formally empty shell has one too.", "Energies are from the Fermi level, and states are counted down to −12 eV, or −17 for Y 4d and Se 4p. A shell may have gaps between its marks, so its centre is a mean and needn't be a level. Weight in a distant band can pull a mark far out, and the centre too.", "Densities of states are of both spins, and are converged to about 5%, except beside narrow peaks and in dips. Those at the Fermi level are averaged over about 0.1 eV, so beside a steep edge they take in its tail.", "The rest of the states lies in shells that aren't named, such as most elements' outer s, or in no orbital, as between the atoms. Most metals' empty p shells aren't projected on, so their neighbours' counts and shares take in part of that weight.", "The d shell of Y is wide enough to take in part of the neighbours' states, so its weight in the filled states and at the Fermi level can be too high.", "These states are calculated without spin–orbit coupling, which would split Ir 5d and Se 4p."], "caution": "The crystal's structure or ground state is in some doubt; see the notes after the results.", "values": {"filled_shells": {"Y 4d": {"electrons_per_atom": 2.0, "centre_eV": -3.15, "lower_mark_eV": null, "upper_mark_eV": -0.2}, "Ir 5d": {"electrons_per_atom": 8.1, "centre_eV": -2.62, "lower_mark_eV": -3.4, "upper_mark_eV": -2.2}, "Se 4p": {"electrons_per_atom": 4.7, "centre_eV": -4.48, "lower_mark_eV": -5.6, "upper_mark_eV": -3.1}}, "states_at_the_fermi_level_per_eV_per_atom": 0.38, "mean_states_per_eV_per_atom_in_ranges_from_the_fermi_level": {"−1.5 to 0 eV": 0.25, "−0.3 to 0 eV": 0.61, "0 to 0.3 eV": 0.32, "0 to 1.5 eV": 0.45}, "shares_at_the_fermi_level_percent": {"Y 4d": 73, "Se 4p": 7, "Ir 5d": 5, "the rest": 16}, "states_at_the_fermi_level_per_eV_per_atom_of_its_element": {"Y 4d": 0.56, "Ir 5d": 0.14, "Se 4p": 0.068}}, "structure": {"cell": {"a": 8.407, "b": 11.674, "c": 4.014}, "sites": [["Y", "4g", 0.2716, 0, 0], ["Y", "4j", 0, 0.2655, 0.5], ["Ir", "2c", 0.5, 0, 0.5], ["Se", "2d", 0, 0, 0.5], ["Se", "4e", 0.25, 0.25, 0]], "relaxed_in": "r²SCAN", "starting_structure": "a calculated one from the Alexandria database"}, "ground_state": {"method": "r²SCAN", "program": "our DFT code", "energy_above_hull_meV_per_atom": 27, "magnetic_order": "antiferromagnetic"}, "notes_on_the_results": {"notes": ["Part of Y 4d lies far down, among the s bands, which pull its lower mark down to −8.3 eV, so that isn't given as a value.", "Within 1.5 eV of the Fermi level the density of states, per eV and atom and averaged over about 0.1 eV, is highest (0.72) at −0.30 eV. It stays above half of that from −0.53 to +0.08 eV. Unaveraged, it is under 0.002, as in a gap or a very light band, from about −1.53 to −1.13 eV.", "The remaining notes are on the crystal's structure and ground state.", "Only some starts reach its moments, and DFT often gives such a metal moments that the real one lacks, so this one's may not be real.", "Spin–orbit coupling takes the ground state's density of states at the Fermi level from 0.38 to 0.54 per eV per atom. So large a change may come from a sharp peak, and is then unreliable."]}, "run_times": {"this_property": ["Our DFT code, r²SCAN single point with density of states (16 atoms, 135 k-points, 768-point k-mesh for the density of states, spin-polarised): 58 s on 16 vCPUs (AMD EPYC)."]}}